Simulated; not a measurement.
{"formula": "TlPbUBr6", "space_group": "P-31c", "property": "electric field gradients and quadrupole couplings", "method": {"name": "r²SCAN+U (U = 1 eV on uranium)", "program": "dft", "known_error": "In our tests on 74 crystals, none a known magnet or with a U, 83 quadrupole couplings lay typically 10% from the measured ones, but small ones can be far off, and in four salts with nearly degenerate d orbitals Fe's Mössbauer splittings were mostly 1.6 to 3 times too large."}, "notes": ["The gradients are for atoms at rest. Vzz is the tensor's principal value of largest size. A coupling is the size of eQVzz/h, for the isotope's tabulated quadrupole moment Q (Stone, IAEA, INDC(NDS)-0833, 2021).", "Spin–orbit coupling is left out, which can move the gradients at and beside Tl, Pb and U. In our tests it moved some heavy elements' by next to nothing, and Bi's in Bi₂Se₃ by over half.", "We haven't compared a gradient at Tl and Pb with measurement, so the known error doesn't cover it.", "The gradients are those of the magnetic state, whose order, uneven filling of the orbitals or slight distortion can give a site a gradient or an asymmetry that the structure's symmetry forbids. Where it makes a site's atoms differ, the largest is given. An NQR line leaves out the hyperfine field of that order, which would split it.", "The remaining notes are on the crystal's structure and ground state.", "The ground state's moments on uranium are the spins alone, without the orbital moments that spin–orbit coupling brings. The real moments on uranium, and their order, may be quite different, or they may vanish.", "In our tests on UO₂, CeO₂ and CeF₃, the gap in r²SCAN+U was about 1 to 3 eV too narrow (against the measured gaps in Chen and Kaltsoyannis, J. Phys. Chem. C 126, 11426, 2022; Lukens et al., Chemical Science, 2023; and Itoh et al., Journal of Luminescence, 2009).", "With spin–orbit coupling a gap in r²SCAN+U is usually too narrow, so it needn't be nearer the real one than the gap without.", "r²SCAN+U can choose the wrong magnetic order, or give one to a crystal that really has none."], "caution": "The crystal's structure or ground state is in some doubt; see the notes after the results.", "values": {"sites": {"Tl": {"Vzz_1e21_V_per_m2": 0.94, "asymmetry": 0.0}, "Pb": {"Vzz_1e21_V_per_m2": 2.02, "asymmetry": 0.0}, "U": {"Vzz_1e21_V_per_m2": null}, "Br": {"Vzz_1e21_V_per_m2": -11.4, "asymmetry": 0.48, "Vzz_axis": "at 82° to its shortest bond (to U)", "isotope": "79Br", "quadrupole_coupling_size_MHz": 85.0, "highest_NQR_line_MHz": 44.1}}}, "structure": {"cell": {"a": 7.733, "c": 13.939}, "sites": [["Tl", "2b", 0, 0, 0], ["Pb", "2c", "1/3", "2/3", 0.25], ["U", "2d", "2/3", "1/3", 0.25], ["Br", "12i", 0.0105, 0.3679, 0.6301]], "relaxed_in": "r²SCAN+U (U = 1 eV on uranium)", "starting_structure": "a calculated one from the Alexandria database"}, "ground_state": {"method": "r²SCAN+U", "program": "dft", "energy_above_hull_meV_per_atom": 29, "magnetic_order": "ferromagnetic", "kind_of_order_is_decided_in_this_method": false}, "notes_on_the_results": {"notes": ["In 10²¹ V/m², Vzz comes out as +2.8 (asymmetry 0.00) at U. That isn't given as a value, since the f shell may be partly filled, and this calculation can't be relied on for which of its orbitals are filled.", "By Löwdin's projections, Br's p orbital along the axis of Vzz holds 1.88 electrons, and the two across it 1.75 each on average. These counts move charge from anions to cations, so they compare only between sites with like neighbours, and to about 0.03 electron. In our tests an imbalance of under 0.2 electron followed the gradient poorly.", "The remaining notes are on the crystal's structure and ground state.", "The magnetic order is undecided, since the lowest states are too close to rank with confidence. The spins lie 7.7 Å or more apart and hardly couple, so they would be paramagnetic at all but the lowest temperatures.", "The gap depends on the order: in r²SCAN+U and on the same k-points, another state, with opposed spins and no net moment, has a gap that is 0.06 eV wider.", "The electrons with a U may settle in several states, and this is the lowest that a search found in this cell."]}, "run_times": {"this_property": ["r²SCAN+U single point with electric field gradients (18 atoms, 75 k-points, spin-polarised): 18 s on 16 vCPUs (AMD EPYC).", "r²SCAN+U single point (18 atoms, 75 k-points, spin-polarised): 54 s on 16 vCPUs (Intel Xeon).", "Together these used 19 vCPU-minutes."]}}